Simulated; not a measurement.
{"material": "CuCo2S4", "space_group": "Fd-3m (227)", "method": "Plane-wave PAW DFT in our DFT code, on a perfect, fully ordered crystal, which may really be disordered, or stable only at another pressure or temperature. The main method, r²SCAN, relaxed it at 0 K within its space group, and searched its primitive cell for a lower electronic or magnetic state. Its Fermi surface is in r²SCAN, PBEsol, LAK (the meta-GGA of Lebeda, Aschebrock and Kümmel) and HSE06, all from that structure and any moments, with no further search. Spin–orbit coupling is left out unless it's named. The interpolated bands were cut into sheets at a row of energies, for a thermal mean at 295 K, and Chambers's formula was summed over the electrons' semiclassical orbits on them, without magnetic breakdown. Except in any section on phonons, the scattering isn't calculated. Every state is assumed to have either the same mean free path λ or the same relaxation time, whose size then cancels from the weak-field Hall coefficient.", "definitions": "The Hall tensor R is that of E = (R B) × J, and is negative for electrons. Its mean is a third of its trace. The Hall density is 1/|eR|, from that mean, and counts the carriers only for a single round pocket. ρλ is the resistivity times an equal path, and its mean is that of the mean conductivity. The Hall mobility is the size of the mean R over the mean resistivity, so in an anisotropic metal it mixes directions. It's left out where the anisotropy is extreme, or puts it above the mobility for every choice of axes. The ballistic conductance is per area of the named plane. x lies along a, y in the plane of a and b, and z at right angles to both.", "tests": "Our tests, as shares of a Hall tensor's largest component (or of 0.5e-10 m³/C, if that is more), for assumed scattering: in the main method, finer meshes and sheets moved about 4,000 metals' tensors at 0 K by a median 0.3%, about one in 100 by over 10%, and the worst by 56%. Our own sum over the triangles stands in for the orbits where the usual sheets failed, where ρλ differs over tenfold between directions, or where the tensors at 0 and 295 K lie very far apart. In PBEsol, VASP with BoltzTraP2 repeated 131 cells of up to 8 atoms within a median 2.5% for equal paths and 5% for equal times, though a tenth were over about 20% off, and the worst 73%. The finer settings moved the mean transverse magnetoresistance at 100 T nm by a median 0.3% of itself and up to 20%, where it's over 0.001%. HSE06's k-mesh is twice as coarse as the others', and neither it nor the phonons' meshes were tested.", "lab_check": "Our Hall coefficients missed their lab check, which was fixed beforehand for equal paths. In 15 nonmagnetic compounds at room temperature, two of them silicides and none an aluminide, the main method's differed from the measured ones by a median 59%, with one sign wrong, and 5 of 14 elements' signs were wrong too. For equal times the compounds' differed by 57%, with no sign wrong. With the phonons' own scattering they differed by 39%, with no sign wrong, in the 14 that gave a value. Most of the measurements are of films or were read off figures, and three doubtful ones were left out. Other studies of three of our worst misses, which we looked for only afterwards, differ from those used by up to tenfold and lie nearer to ours, so these figures may overstate our errors up to twofold.", "series": ["Crystals in Fd-3m with 2 Cu, 8 S and 4 X in the primitive cell: Hall coefficients"], "doubts": ["Some of these results are doubtful; see the notes after them."], "with_the_phonons'_scattering": "Its phonons weren't calculated, so its stability is unchecked too.", "Hall_coefficient_at_295_K_for_assumed_scattering_1e-10_m3_C": {"r²SCAN": {"equal_mean_free_paths": 4.92, "equal_relaxation_times": 4.91}, "PBEsol": {"equal_mean_free_paths": 1.93, "equal_relaxation_times": 2.39}, "LAK": {"equal_mean_free_paths": 6.04, "equal_relaxation_times": 6.19}, "HSE06": {"equal_mean_free_paths": 6.82, "equal_relaxation_times": 8.03}}, "its_mean_for_equal_paths": {"sign": "All 4 methods with a value have it positive, though they share that assumption.", "range_across_methods_1e-10_m3_C": 4.89, "as_percent_of_their_mean_size": 99.0}, "from_that_mean": {"r²SCAN": {"sign": "as of holes", "Hall_density_1e22_per_cm3": 1.27, "Hall_density_per_atom": 0.19, "Hall_mobility_for_each_nm_of_path_cm2_V_s": 2.43}, "PBEsol": {"sign": "as of holes", "Hall_density_1e22_per_cm3": 3.23, "Hall_density_per_atom": 0.484, "Hall_mobility_for_each_nm_of_path_cm2_V_s": 0.922}, "LAK": {"sign": "as of holes", "Hall_density_1e22_per_cm3": 1.03, "Hall_density_per_atom": 0.155, "Hall_mobility_for_each_nm_of_path_cm2_V_s": 2.98}, "HSE06": {"sign": "as of holes", "Hall_density_1e22_per_cm3": 0.916, "Hall_density_per_atom": 0.137, "Hall_mobility_for_each_nm_of_path_cm2_V_s": 3.31}}, "by_band_in_r²SCAN_for_equal_paths": {"about": "The bands near the Fermi level, upwards in energy, but for those with next to no part. Two that a screw axis sticks together on a face of the zone count as one.", "bands": [{"percent_of_the_conductivity": 8.0, "part_of_the_mean_Hall_coefficient_1e-10_m3_C": 1.12}, {"percent_of_the_conductivity": 37.6, "part_of_the_mean_Hall_coefficient_1e-10_m3_C": 2.59}, {"percent_of_the_conductivity": 54.4, "part_of_the_mean_Hall_coefficient_1e-10_m3_C": 1.2}]}, "magnetoresistance": {"about": "The rise of the resistivity in a field, in % and to no finer than 0.001, for equal paths. It depends only on the field times the path. A mean is over fields and currents along x, y and z. These values have no lab check.", "transverse_mean": {"r²SCAN": {"100 T nm": 0.59, "1000 T nm": 17.0}, "PBEsol": {"100 T nm": 1.2, "1000 T nm": 36.0}, "LAK": {"100 T nm": 0.29, "1000 T nm": 8.3}, "HSE06": {"100 T nm": 0.046, "1000 T nm": 1.4}}, "longitudinal_mean": {"r²SCAN": {"100 T nm": 0.32, "1000 T nm": 6.4}, "PBEsol": {"100 T nm": 0.54, "1000 T nm": 10.0}, "LAK": {"100 T nm": 0.17, "1000 T nm": 3.8}, "HSE06": {"100 T nm": 0.025, "1000 T nm": 0.57}}}, "Fermi_surface": {"r²SCAN": {"rho_lambda_1e-16_ohm_m2": 20.2, "mean_speed_1e5_m_s": 2.61, "ballistic_conductance_1e15_S_m2": {"(001)": 0.359, "(110)": 0.373, "(111)": 0.373}}, "PBEsol": {"rho_lambda_1e-16_ohm_m2": 21.0, "mean_speed_1e5_m_s": 2.09, "ballistic_conductance_1e15_S_m2": {"(001)": 0.337, "(110)": 0.363, "(111)": 0.37}}, "LAK": {"rho_lambda_1e-16_ohm_m2": 20.3, "mean_speed_1e5_m_s": 2.92, "ballistic_conductance_1e15_S_m2": {"(001)": 0.367, "(110)": 0.368, "(111)": 0.369}}, "HSE06": {"rho_lambda_1e-16_ohm_m2": 20.6, "mean_speed_1e5_m_s": 4.64, "ballistic_conductance_1e15_S_m2": {"(001)": 0.364, "(110)": 0.363, "(111)": 0.36}}}, "at_0_K": {"Hall_coefficient_1e-10_m3_C": {"r²SCAN": {"equal_mean_free_paths": 6.36, "equal_relaxation_times": 5.06}}, "largest_change_of_a_component_with_finer_meshes_and_sheets_in_r²SCAN": {"equal_mean_free_paths": {"1e-10_m3_C": 0.007, "percent_of_the_largest_component": 0.1}, "equal_relaxation_times": {"1e-10_m3_C": 0.013, "percent_of_the_largest_component": 0.3}}}, "copper_calculated_likewise": {"Hall_coefficient_at_295_K_1e-10_m3_C": {"with_the_phonons'_scattering": {"r²SCAN": -0.399, "PBEsol": -0.389, "RPBE": -0.477}, "equal_mean_free_paths": {"r²SCAN": -0.357, "PBEsol": -0.358, "LAK": -0.35, "HSE06": -0.375}, "equal_relaxation_times": {"r²SCAN": -0.452, "PBEsol": -0.453, "LAK": -0.444, "HSE06": -0.472}}, "transverse_magnetoresistance_at_100_T_nm_percent": {"r²SCAN": 0.027, "PBEsol": 0.027, "LAK": 0.027, "HSE06": 0.028}}, "structure_in_r²SCAN": {"conventional_cell": {"lengths_A": [9.4283, 9.4283, 9.4283], "angles_deg": [90.0, 90.0, 90.0]}, "primitive_vectors_A": [[0.0, 4.7142, 4.7142], [4.7142, 0.0, 4.7142], [4.7142, 4.7142, 0.0]], "fractional_sites": [["Cu", 0.75, 0.75, 0.75], ["Cu", 0.5, 0.5, 0.5], ["Co", 0.125, 0.125, 0.125], ["Co", 0.125, 0.125, 0.625], ["Co", 0.125, 0.625, 0.125], ["Co", 0.625, 0.125, 0.125], ["S", 0.8871, 0.8871, 0.8871], ["S", 0.8871, 0.8871, 0.3388], ["S", 0.8871, 0.3388, 0.8871], ["S", 0.3388, 0.8871, 0.8871], ["S", 0.3629, 0.3629, 0.9112], ["S", 0.3629, 0.3629, 0.3629], ["S", 0.3629, 0.9112, 0.3629], ["S", 0.9112, 0.3629, 0.3629]]}, "notes_on_the_results": {"doubts": ["In HSE06 the program warned of a possible lower state, with a gap or unpaired spins, though true metals can get that warning too. None was searched for."]}, "run_times": ["r²SCAN relaxation of the crystal, with a search for lower electronic states, in our DFT code (14 atoms): 60 s on 32 vCPUs (AMD EPYC).", "r²SCAN Fermi sheets at 295 K, with their orbits in a magnetic field, in our DFT code (14 atoms): 71 s on 16 vCPUs (AMD EPYC).", "r²SCAN Fermi sheets at 0 K, with their orbits in a magnetic field, in our DFT code, 2 runs (14 atoms): 15 to 38 s each on 16 vCPUs (AMD EPYC, AMD EPYC 9755).", "PBEsol Fermi sheets at 295 K, with their orbits in a magnetic field, in our DFT code (14 atoms): 47 s on 16 vCPUs (Intel Xeon).", "LAK Fermi sheets at 295 K, with their orbits in a magnetic field, in our DFT code (14 atoms): 67 s on 16 vCPUs (Intel Xeon).", "HSE06 Fermi sheets at 295 K, with their orbits in a magnetic field, in our DFT code (14 atoms): 94 s on 16 vCPUs (Intel Xeon)."]}